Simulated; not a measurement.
{"formula": "C8H8CuN4NaO2Se4", "space_group": "P2_1/c", "property": "band gap", "method": {"name": "HSE06, without phonons or spin–orbit coupling, but for the values that name the coupling", "program": "dft", "known_error": "In our tests on 80 compounds of Cu or Ag, HSE06 missed the measured gap by 0.35 eV on average, and was usually too narrow."}, "notes": ["Coordinates of k are in the reciprocal axes of the conventional cell."], "structure": {"cell": {"a": 3.902, "b": 15.54, "c": 11.789, "beta": 92.2}, "sites": [["Na", "2a", 0, 0, 0], ["Cu", "2d", 0.5, 0, 0.5], ["C", "4e", -0.0131, 0.1881, 0.8699], ["C", "4e", 0.1021, 0.7431, 0.1998], ["C", "4e", 0.1881, 0.5951, 0.7692], ["C", "4e", 0.2988, 0.6651, 0.8375], ["O", "4e", 0.4204, 0.5857, 0.4107], ["N", "4e", 0.0538, 0.6064, 0.6652], ["N", "4e", 0.2483, 0.7457, 0.8034], ["H", "4e", 0.0628, 0.6775, 0.1716], ["H", "4e", 0.0935, 0.1982, 0.9552], ["H", "4e", 0.3729, 0.6459, 0.3901], ["H", "4e", 0.4669, 0.5605, 0.3371], ["Se", "4e", 0.2178, 0.018, 0.3268], ["Se", "4e", 0.4708, 0.1467, 0.522]], "relaxed_in": "r²SCAN+rVV10", "starting_structure": "a measured one from the Crystallography Open Database"}, "values": {"band_gap_eV": 1.25, "gap_type": "indirect", "valence_top_at": "Γ", "conduction_bottom_at": "zone-boundary point k = (0.5, 0, 0)", "least_direct_gap_eV": 1.3, "least_direct_gap_at": "Γ", "band_gap_with_spin_orbit_eV": 1.27}, "ground_state": {"method": "r²SCAN+rVV10", "program": "dft", "energy_above_hull_meV_per_atom": 222, "band_gap_eV": 0.63, "magnetic_order": "none"}, "notes_on_the_results": {"notes": ["The gap with spin–orbit coupling is HSE06's, plus the 0.02 eV that the coupling adds to the gap in r²SCAN on this structure."]}, "run_times": {"this_property": ["HSE06 single point with band energies (56 atoms, 12 k-points, bands at 5 k-points): 50 s on 32 vCPUs (AMD EPYC).", "r²SCAN single point, 2 runs (56 atoms): 11 s (12 k-points) and 26 s (60 k-points) on 16 vCPUs (AMD EPYC).", "r²SCAN single point with band energies, 2 runs (56 atoms, 40 k-points): 27 s (bands at 20 k-points) and 49 s (bands at 89 k-points) on 16 vCPUs (AMD EPYC).", "r²SCAN+SOC single point with band energies (56 atoms, 24 k-points, with a search for the band edges over many further k-points): 71 s on 16 vCPUs (AMD EPYC).", "Together these used 76 vCPU-minutes.", "Of these, the runs added for a study of the band edges with spin–orbit coupling (methods run: r²SCAN, r²SCAN+SOC) used 49 vCPU-minutes.", "A calculation may also rest on runs that weren't added for it."]}}